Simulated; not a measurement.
{"formula": "Ti8Ga2C3N3", "space_group": "P-3m1", "property": "Bader charges", "method": {"name": "r²SCAN, with Bader's analysis of the density", "program": "our DFT code", "known_error": "In our tests on over 100 crystals, our DFT code's and VASP's mean charges of an element differed by 0.01 e in the median, and by about 0.3 e at most, in perchlorates, where our DFT code's match a calculation with all the electrons."}, "notes": ["Sites are numbered by element in the order of the structure's list, and are given only where an element's atoms differ by 0.05 e or more.", "A Bader charge is not an oxidation state: in a salt it's usually smaller, and in an alloy it also counts how the atoms share the space.", "Our own script averages the atoms' charges, and gives any maximum of the density on a bond between two like atoms of a non-metal or metalloid to those atoms.", "Electrons between the atoms, as in an electride, count as an atom's unless the density has a maximum there."], "structure": {"cell": {"a": 3.042, "c": 23.049}, "sites": [["Ti", "2c", 0, 0, 0.1571], ["Ti", "2c", 0, 0, 0.3463], ["Ti", "2d", "1/3", "2/3", 0.0523], ["Ti", "2d", "1/3", "2/3", 0.4463], ["Ga", "2d", "1/3", "2/3", 0.2526], ["C", "1a", 0, 0, 0], ["C", "2d", "1/3", "2/3", 0.8891], ["N", "1b", 0, 0, 0.5], ["N", "2d", "1/3", "2/3", 0.6057]], "relaxed_in": "r²SCAN", "starting_structure": "a calculated one from the Open Quantum Materials Database"}, "values": {"mean_charges_e": {"Ti": 1.65, "Ga": -0.97, "C": -1.9, "N": -1.86}, "charges_of_unlike_sites_e": {"Ti1": 1.55, "Ti2": 1.48, "Ti3": 1.76, "Ti4": 1.82, "N1": -1.82, "N2": -1.88}, "mean_basin_volumes_Å3": {"Ti": 8.7, "Ga": 21.5, "C": 12.5, "N": 11.5}}, "ground_state": {"method": "r²SCAN", "program": "our DFT code", "energy_above_hull_meV_per_atom": 15, "magnetic_order": "none"}, "run_times": {"this_property": ["Our DFT code, r²SCAN single point with Bader charges (16 atoms, 576 k-points): 16 s on 16 vCPUs (AMD EPYC)."]}}